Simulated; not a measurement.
{"step": "Ti(CH2)(CH3)Cp2* → Ti(CH3)Cp2* + CH2*", "abbreviations": {"Cp": "cyclopentadienyl, C5H5"}, "face": "Al₃Ti(110)", "about": "Part of a network of reactions for the thermal atomic layer deposition of Al3Ti on itself. The slab was cut from the crystal at rev-vdW-DF2's lattice (a = 3.833, c = 8.610 Å), and is 8.1 Å thick, with its lowest 57% of atoms held and Al outermost. In rev-vdW-DF2 it had the lowest surface energy of 23 endings of 9 low-index faces that aren't polar, each in its smallest cell, at chemical potentials midway between those of the film's equilibria with its two neighbouring solids. In rev-vdW-DF2's tests of this slab with Cl, CO and an adatom, a finer k-mesh than the energies' moved an energy of adsorption by up to 0.03 eV (1.9%), a wider cell (where the site was the same) by 0.007 eV (0.5%), and more held layers by 0.07 eV (4.5%), where the percentages are of those energies' mean size.", "method": "Plane-wave PAW DFT in our DFT code. rev-vdW-DF2 made the structures and vibrations, from starts that learned potentials proposed, and r²SCAN+rVV10, optB88-vdW and RPBE are single points on those structures. optB88-vdW is close kin to rev-vdW-DF2, so their agreement shows little, and RPBE has no dispersion, so it binds large fragments too weakly. A star marks what is adsorbed. Each fragment is alone in its cell on a clean face, where a film that grows is crowded and rough. Energies are electronic, with no zero-point energy unless they say so. The slab is Al88Ti24, with its lowest 64 atoms held, in a cell of 1.87 nm² by 27.5 Å, with a dipole correction. Its k-mesh is 2×2 shifted for structures and 2×2 shifted for energies, which are extrapolated from a Gaussian smearing of 0.2 eV. Each energy had a search for lower electronic states. rev-vdW-DF2's also tested for a magnet, and the other methods have spin only where it found one. Wavenumbers are with the slab held still, so by the reduced mass the stretch of a bond to one of its atoms is too low, by up to about half where that atom is much the lighter. Reactants and products are each at their lowest found, and apart, from runs that aren't among those timed here. Atoms count as bonded within 1.22 times the sum of their covalent radii plus 0.1 Å, and hollows of different stacking aren't told apart.", "search": "The learned potential PET-MAD began 18 scans and 40 guesses with the bonds half made, and refined the lowest, which it also tried at 24 other places. Another learned potential climbed from 32 copies of the lowest tops. DFT tried 3 of the lowest paths, and a lower one may exist. Moves between sites and conformers are taken to be faster than the step. One calculator jumped between all these structures, which is the likely cause of any warning on its trajectory's energy.", "known_errors": ["Against 15 barriers of small molecules on Ru, Rh, Ir and NiAl, derived from measurements (three are those of functionals that match molecular beams, one of them RPBE), the mean absolute error was 0.41 eV (46% of the mean size) in rev-vdW-DF2, 0.50 (55%) in r²SCAN+rVV10, 0.35 (39%) in optB88-vdW and 0.16 (18%) in RPBE. On average rev-vdW-DF2 put the 7 from the gas 0.56 eV (77%) too low, the 5 splittings on the surface 0.29 eV (31%) too low and the 3 recombinations 0.28 eV (22%) too high. In rev-vdW-DF2, 29 differences between them of over 0.2 eV (0.87 on average) were 58% off, and 86% had the right sign. So rev-vdW-DF2 missed our pass mark (0.2 eV and 25%, with differences under 50% off and 85% right in sign). RPBE met it. Trends between faces are barely tested. No measured case had a halogen, a precursor or a large ligand, or was on Mo or a silicide.", "In all 26 whole reactions that were checked against tabulated enthalpies (of metal halides, carbonyls and RuO₄), all four methods put the way from the gaseous precursor to the film too far uphill, by a mean 1.6 to 1.9 eV a molecule (47% to 57% of the mean size). Their spread doesn't show this error, and how it's shared among the steps is unknown.", "A random 162 steps were searched again on PET-MAD alone, about three times as hard and from another seed. In rev-vdW-DF2 its top was over 0.1 eV lower (about 14% of a typical barrier) in 24, and that much higher in 11. Only 10 of the lower ones were converged saddles that lead to the products, and those were at most 0.5 eV lower.", "As a test of the program alone, VASP made r²SCAN+rVV10 single points on the same structures for 1099 steps of smaller fragments without spin. Its barriers differed from our DFT code's by a mean 0.004 eV (0.6% of their mean size), and by at most 0.03."], "outcome": "In DFT a rough band between a minimum of the reactants and one of the products showed no saddle above both, so the top is the highest minimum on it.", "top_above_the_reactants_eV": {"rev-vdW-DF2": 0.63, "r²SCAN+rVV10": 0.53, "optB88-vdW": 0.56, "RPBE": 0.18, "range": "0.45 eV, 95% of their mean size (0.10 eV without RPBE)"}, "reaction_energy_eV": {"rev-vdW-DF2": -0.02, "r²SCAN+rVV10": 0.1, "optB88-vdW": 0.01, "RPBE": 0.1, "range": "0.12 eV, of values near zero (0.12 eV without RPBE)", "signs": "too near zero to tell"}, "rates": {"about": "By transition-state theory, at kT/h over the highest in free energy of the top and the two sides, with no tunnelling, diffusion or count of equivalent paths. Where two fragments meet, a constant is per site, and is to be multiplied by both coverages. The adsorbate's atoms vibrate harmonically on a rigid slab, with imaginary modes and those under 50 cm⁻¹ raised to that, which understates the entropy of what is loosely bound.", "°C": [200, 300, 400], "forward": {"rev-vdW-DF2_zero_point_change_to_the_top_eV": -0.09, "rev-vdW-DF2_prefactor_over_the_top_at_300_°C_per_s": "6.4e+14", "log10_rate_constant_per_s": {"rev-vdW-DF2": [8.9, 10.0, 10.9], "r²SCAN+rVV10": [9.9, 10.9, 11.6], "optB88-vdW": [9.6, 10.6, 11.4], "RPBE": [12.3, 12.5, 12.6], "range": [3.4, 2.5, 1.7], "range_without_RPBE": [1.0, 0.9, 0.7]}}, "backward": {"rev-vdW-DF2_zero_point_change_to_the_top_eV": -0.05, "rev-vdW-DF2_prefactor_over_the_top_at_300_°C_per_s": "8.1e+14", "log10_rate_constant_per_s": {"rev-vdW-DF2": [8.2, 9.5, 10.5], "r²SCAN+rVV10": [10.7, 11.5, 12.2], "optB88-vdW": [9.3, 10.4, 11.2], "RPBE": [13.0, 13.1, 13.1], "range": [4.8, 3.6, 2.6], "range_without_RPBE": [2.5, 2.0, 1.7]}}}, "in_rev-vdW-DF2": {"apart": {"Ti(CH2)(CH3)Cp2*": "C to 2 Al", "Ti(CH3)Cp2*": "Ti to 2 Al; C to 1 Al", "CH2*": "C to 2 Al and 1 Ti"}, "along_the_path": {"before": {"eV_against_the_top_on_the_structures_mesh": -0.45, "parting_Ti1–C2_Å": 2.31, "bonded": "C to 2 Al"}, "top": {"eV_against_the_top_on_the_structures_mesh": 0.0, "parting_Ti1–C2_Å": 3.94, "bonded": "C to 2 Al and 1 Ti"}, "after": {"eV_against_the_top_on_the_structures_mesh": 0.0, "parting_Ti1–C2_Å": 3.94, "bonded": "C to 2 Al and 1 Ti"}}, "at_the_top": {"bonds_to_the_slab_Å": {"C2–Al(s)": [1.98, 1.99], "C2–Ti(s)": [2.58]}, "own_bonds_Å": {"Ti1–C5": 2.19, "Ti1–C9": 2.38, "Ti1–C11": 2.38, "C9–C11": 1.42, "Ti1–C13": 2.36, "C11–C13": 1.42, "Ti1–C15": 2.35, "C13–C15": 1.42, "Ti1–C17": 2.36, "C9–C17": 1.42, "C15–C17": 1.42, "Ti1–C19": 2.35, "Ti1–C21": 2.38, "C19–C21": 1.42, "Ti1–C23": 2.39, "C21–C23": 1.42, "Ti1–C25": 2.37, "C23–C25": 1.42, "Ti1–C27": 2.33, "C19–C27": 1.42, "C25–C27": 1.42}, "bader_charge_e": -1.5, "bader_charges_e": {"Ti1": 1.55, "C2": -1.5, "C5": -0.46, "C9": -0.14, "C11": -0.12, "C13": -0.16, "C15": -0.14, "C17": -0.17, "C19": -0.14, "C21": -0.15, "C23": -0.14, "C25": -0.12, "C27": -0.17}, "work_function_eV": {"clean": 4.31, "with_it": 3.65}, "d_band_centre_of_the_bonded_atoms_when_clean_eV": 1.23, "moment_of_the_cell_μB": 0.91, "largest_move_of_a_slab_atom_Å": 0.23, "wavenumbers_cm-1": "15 37 42 45 47 49 58 69 82 119 171 189 232 259 273 287 313 334 424 425 448 471 490 513 521 592 598 600 601 694 732 771 783 786 792 804 813 829 830 830 833 876 883 895 897 978 1001 1004 1010 1012 1050 1053 1054 1059 1123 1124 1249 1250 1344 1355 1356 1359 1362 1365 1386 1421 1423 1430 1430 2637 2813 2934 2965 3016 3090 3099 3127 3128 3134 3135 3144 3148 3154 3158", "structure_Å": "Ti1 0.00 0.00 4.23; C2 -1.37 1.83 1.01; H3 -1.48 1.60 2.08; H4 -0.69 2.73 1.01; C5 1.28 -1.08 2.81; H6 0.77 -1.95 2.37; H7 2.30 -1.36 3.12; H8 1.38 -0.24 2.07; C9 -1.72 -1.47 3.48; H10 -1.73 -1.78 2.44; C11 -1.03 -2.13 4.53; H12 -0.44 -3.03 4.44; C13 -1.21 -1.37 5.72; H14 -0.81 -1.61 6.70; C15 -2.02 -0.25 5.40; H16 -2.36 0.52 6.09; C17 -2.33 -0.30 4.01; H18 -2.96 0.40 3.46; C19 0.29 1.67 5.85; H20 -0.34 1.68 6.74; C21 0.01 2.34 4.63; H22 -0.87 2.95 4.41; C23 1.08 2.08 3.74; H24 1.15 2.43 2.71; C25 2.01 1.24 4.40; H26 2.93 0.86 3.97; C27 1.52 0.97 5.71; H28 2.01 0.37 6.47; Ti(s) -0.51 2.89 -1.18; Al(s) -3.11 2.08 0.09; Al(s) -0.74 0.22 0.02"}}, "notes": ["Whatever has over nine atoms other than H is in a wider cell than the rest. Each energy is taken against its own cell's clean slab."], "doubts": ["Some of these results are doubtful; see the notes after them."], "notes_on_the_results": {"doubts": ["The top has a moment in r²SCAN+rVV10 that differs from rev-vdW-DF2's by over 2 μB, so that energy may include the slab's own magnetism."]}, "run_times": ["a search for a fragment's poses with the learned potential PET-MAD (140 atoms): 1,393 s on 16 vCPUs (Intel Xeon).", "a search for a step's saddles with the learned potential PET-MAD (140 atoms): 1,732 s on 16 vCPUs (Intel Xeon).", "rev-vdW-DF2 search for a saddle and its ends in our DFT code, with the learned potential PET-MAD choosing the steps, 2 runs (140 atoms): 772 to 7,545 s each on 16 vCPUs (Intel Xeon).", "rev-vdW-DF2 relaxation of a slab in our DFT code (112 atoms): 39 s on 16 vCPUs (AMD EPYC).", "rev-vdW-DF2 single point on a slab in our DFT code, with a search for lower electronic states, 3 runs (112 to 140 atoms): 21 to 307 s each on 16 vCPUs (AMD EPYC, Intel Xeon).", "r²SCAN+rVV10 single point on a slab in our DFT code, with a search for lower electronic states, 2 runs (112 to 140 atoms): 121 to 990 s each on 16 vCPUs (AMD EPYC).", "optB88-vdW single point on a slab in our DFT code, with a search for lower electronic states, 2 runs (112 to 140 atoms): 41 to 202 s each on 16 vCPUs (AMD EPYC).", "RPBE single point on a slab in our DFT code, with a search for lower electronic states, 2 runs (112 to 140 atoms): 27 to 159 s each on 16 vCPUs (AMD EPYC).", "searches for saddles and their ends with a learned potential, and not DFT (140 atoms): 12 s on one shared H100.", "rev-vdW-DF2 force constants of an adsorbate by finite differences in our DFT code, 5 runs (140 atoms): 1,203 to 3,443 s each on 16 vCPUs (AMD EPYC, Intel Xeon)."]}